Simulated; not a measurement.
{"formula": "HfW2O8", "space_group": "P2_13", "property": "point defect", "of": {"defect": "Hf vacancy"}, "method": {"name": "r²SCAN supercell at one k-point, searched from several starting structures in PBEsol, corrected for its size, and set against HSE06's band edges", "program": "VASP 6.6.1, with our DFT code for the band edges and the permittivity, and pydefect 0.10.1 for the correction"}, "notes": ["The band edges are HSE06's, by our DFT code, 5.4 eV apart. Aligned by the mean electrostatic potential, HSE06's valence-band top lies 0.69 eV below r²SCAN's, and its conduction-band bottom 0.42 eV above r²SCAN's, whose gap is 4.33 eV with the supercell's settings. These values leave out spin–orbit coupling, which narrows the ground state's gap by 0.07 eV. Unless it is said below, a deep level stays put while those edges move, so its depth changes by that edge's shift.", "Only the nearest neighbours are listed, so longer bonds may be left out.", "The remaining notes are on the crystal's structure and ground state.", "In a wide-gap oxide of Ti, V, Nb, Ta, Mo or W, the gap in r²SCAN is typically 0 to 15% below the measured edge of absorption, by our tests."], "caution": "Some of these results are doubtful; see the notes after them.", "structure": {"cell": {"a": 9.171}, "sites": [["Hf", "4a", 0.2515, 0.2515, 0.2515], ["W", "4a", 0.5913, 0.5913, 0.5913], ["W", "4a", 0.8509, 0.8509, 0.8509], ["O", "4a", 0.4834, 0.4834, 0.4834], ["O", "4a", 0.7418, 0.7418, 0.7418], ["O", "12b", 0.038, 0.8069, 0.8178], ["O", "12b", 0.0446, 0.3028, 0.188]], "relaxed_in": "r²SCAN", "starting_structure": "a calculated one from the Materials Project"}, "values": {"stable_charges": null, "transition_levels": null, "formation_energy_with_fermi_level_at_valence_band_top_eV": null, "formation_energy_with_fermi_level_in_mid_gap_eV": null}, "ground_state": {"method": "r²SCAN", "program": "our DFT code", "energy_above_hull_meV_per_atom": 40, "magnetic_order": "none"}, "notes_on_the_results": {"notes": ["Charges from +4 to −4 were calculated, in a supercell of 88 atoms whose images lie 13.0 Å apart. There, at one mean-value k-point, away from Γ, VASP relaxed 59 defect structures with PBEsol, and then, with r²SCAN, the best at each charge that the defect held. A relaxation stops, often at its first step in the second functional, once it is predicted to gain under 4 meV more in the first or 8 meV in the second, and that gain is counted. One that runs out of steps may have up to 50 meV left. The size correction (after Kumagai and Oba) uses a static permittivity of 10.3.", "The defect's levels aren't settled, since at a charge of +2 and −1 a run didn't finish or didn't settle, and at a charge of +4, +3 and −2 the whole cell rearranged. Started from the same rearrangement, the perfect supercell gains nothing that matters in PBEsol, so the rearrangement is the defect's own, and reaches too far for this cell.", "The study goes on without counting those runs of the defect, so none of the numbers below is settled. That leaves no calculated state at a charge of −2, though one there may be stable. It may lie far lower, so any formation energy below may be far too high, and any charge beyond those that were calculated is a guess. As the Fermi level rises through the gap, the defect's charge goes from +2 to +1, then 0, then −3, then −4. (+2/+1) lies 0.44 eV above the valence-band top and 5.00 eV below the conduction-band bottom. (+1/0) lies 1.95 eV above the valence-band top and 3.49 eV below the conduction-band bottom. (0/−3) isn't settled: at a charge of −2, a state that holds its hole may be missing. The charge of 0 may not be stable at all, since the state at a charge of −2 may lie lower. (−3/−4) lies 3.05 eV above the valence-band top and 2.39 eV below the conduction-band bottom: its hole traps itself on a pair of O that were 2.76 Å apart. That comes from the closed shell's own orbital, counted from the band edge, which avoids the self-interaction that spreads such a carrier. This level moves with that edge, so HSE06's shift is no part of its depth.", "At a charge of −4, its 6 nearest O (at first 2.04 to 2.09 Å away) move about 0.2 Å outwards. At a charge of 0, one O atom nearby moves 2.1 Å, into the empty site, and then has 2 O at 1.43 to 1.48 Å, while 2 other O atoms move 1.0 to 1.7 Å. At a charge of +1, with one unpaired electron and 93% of the atoms' spin on three O, one O atom nearby moves 2.0 Å, into the empty site, and then has 2 O at 1.37 Å, while 3 other O atoms move 1.1 to 1.8 Å. At a charge of +2, one O atom nearby moves 2.1 Å, into the empty site, and then has 2 O at 1.31 to 1.35 Å, while 3 other O atoms move 1.1 to 1.7 Å. At a charge of −3 the defect has the trapped hole. It is shared by two O, which close from 2.76 to 2.56 Å and hold 61% and 30% of its orbital.", "Formation energy, not settled: 7.54 eV with the Fermi level in mid-gap (5.55 eV at the valence-band top and −3.01 eV at the conduction-band bottom), under the conditions of growth that favour the defect most, with a chemical potential, counted from the element at 0 K, of −9.21 eV for Hf, in equilibrium with O₂ gas at 1000 K and 1 bar and solid HfO₂ from the Materials Project. Under the conditions that favour it least, it costs 2.38 eV more. Where the energy is below zero, the defect would form until it had moved the Fermi level. These energies put the crystal 40 meV per atom above its competing phases of other formulas, so it is taken as level with them, which narrows the chemical potentials' range or fixes them.", "At a charge of 0 the defect can capture an electron from the conduction-band bottom, which frees 2.80 eV. Its luminescence isn't settled, since with the atoms held the charge of −1 didn't stay on the defect, so these numbers are only for information. The atoms then rearrange, by 28.5 amu^½ Å in mass-weighted distance, and give 2.41 eV to phonons, so the emission peaks at 0.40 eV. Of that relaxation, 0.20 eV is the correction for the cell's size, mostly for the ions' polarisation beyond it. The motion and its forces are only those within the cell. An atom moves by 1.5 Å or more, so that distance is too long if a like site lies nearer. By the forces that set off that motion, the phonons' mean energy is 29 meV, and so the Huang–Rhys factor is 84. That makes the band 0.62 eV wide at half its height in the cold, and 0.87 eV at 300 K. The two states' parabolas cross 0.02 eV up, which is the classical barrier to capture without light. Any error in HSE06's gap passes into these energies. This capture is at the level (0/−1), 2.64 eV above the valence-band top and 2.80 eV below the conduction-band bottom. That isn't among the levels above, since the state at a charge of −1 misses being stable by 0.05 eV where it comes nearest. In that state, with one unpaired electron and 90% of the atoms' spin on two O, one O atom nearby moves 1.4 Å towards the site, and then has 2 W at 1.84 to 2.01 Å, while 7 other O atoms move 0.7 to 1.3 Å, and two O have formed a bond of 1.33 Å.", "At a charge of +4, +3, +2, +1, 0, −1 and −2 at least one starting structure didn't settle, or rearranged the whole cell, and is left out. At a charge of −2 or above, the vacancy's holes can bond the anions around it in many ways. So further starting structures brought those anions together, or moved one towards the empty site. The most promising new structures, if any, were also relaxed in r²SCAN, and count where it finds them clearly lower. A still lower one isn't ruled out.", "These further numbers aren't settled. States at a charge of +4, +3 and −2 aren't counted, since the whole cell rearranged. If they are counted, then by r²SCAN's own states, at +4, +3, +2, +1, 0, −1, −2, −3 and −4, without the trapped one, (+4/+1) lies 1.10 eV above the valence-band top, (0/−2) lies 2.43 eV above the valence-band top, (−2/−4) lies 2.47 eV below the conduction-band bottom, the metastable (−2/−3) lies 2.08 eV below the conduction-band bottom and the uncounted state at a charge of +3 misses being stable by 0.93 eV. The formation energy in mid-gap is then 7.37 eV, under the conditions of growth that favour the defect most."], "on_the_method": {"known_error": "This sort of defect wasn't checked systematically, but donors' levels deeper than 0.1 eV were 0.4 eV from measured ones on average, and anion vacancies' 0.6 eV; formation energies were 0.5 eV off for Schottky and Frenkel pairs, nearly all in halides, and a like calculation of neutral oxygen vacancies was 0.8 eV off."}}, "run_times": {"this_property": ["Our DFT code, HSE06 single point with band energies (44 atoms, 2×2×2 k-mesh, bands at 1 k-point): 3.5 min on 16 vCPUs (AMD EPYC).", "Our DFT code, r²SCAN single point with band energies (44 atoms, 32 k-points, bands at 4 k-points): 16 s on 16 vCPUs (AMD EPYC).", "Our DFT code, r²SCAN DFPT Γ-point phonons, permittivity and Born charges with their ground state (44 atoms, 3×3×3 k-mesh, further k-points of its own for the field's response): 4.9 min on 16 vCPUs (AMD EPYC).", "pydefect, finite-size charge corrections, 64 runs: 2 to 4 s each on 4 vCPUs, summing to 2.9 min.", "Its runs, timed or not, include those on the perfect crystal, and any on an element, but not those behind its hull of competing phases."]}}